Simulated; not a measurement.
{"formula": "CaPdO3", "space_group": "P6_322", "property": "orbital make-up of the electronic states", "method": {"name": "r²SCAN, with Löwdin's projections of the states", "program": "our DFT code", "known_error": "In our tests on 61 crystals, our DFT code and VASP agreed within 0.05 eV on a centre and 1 point on a share nine times in ten, but another choice of orbitals often changes a share by 10 to 60% of itself, and typically moves a centre by 0.1 eV, or by 0.3 for an early metal's d and 0.7 for a metal's p."}, "notes": ["Our DFT code projects the states on free atoms' orbitals, made orthogonal by Löwdin's method, and our own script averages over energy, so counts and shares are approximate.", "A shell's centre is the mean energy of the middle 80% of its filled states, over all its element's atoms, and its marks are the means around their 10% and 90% points. Its count includes its share of the bonds, so a formally empty shell has one too.", "What a shell has below the lowest energy that is counted, as in the 2s bands of N, O and F, is left out, so its count can be short.", "Energies are from the valence-band top, and states are counted down to −12 eV. A shell may have gaps between its marks, so its centre is a mean and needn't be a level. Weight in a distant band can pull a mark far out, and the centre too.", "The shares of the highest filled and the lowest empty state are means over any states that are degenerate with them. Those within 0.3 eV can differ, since a flatter band nearby can outweigh that state.", "The rest of the states lies in shells that aren't named, such as most elements' outer s, or in no orbital, as between the atoms. Most metals' empty p shells aren't projected on, so their neighbours' counts and shares take in part of that weight.", "The empty d shell of Ca is projected on for the shares, and not for the counts.", "The d shell of Ca is wide enough to take in part of the neighbours' states, so its weight in the filled states can be too high.", "The remaining notes are on the crystal's structure and ground state.", "In our tests on compounds of Rh, Ir, Pd, Pt or Au with oxygen or a halogen, the gap in r²SCAN was typically 30 to 50% narrower than HSE06's, which may itself be too wide."], "values": {"filled_shells": {"Pd 4d": {"electrons_per_atom": 7.9, "centre_eV": -3.86, "lower_mark_eV": -5.9, "upper_mark_eV": -0.7}, "O 2p": {"electrons_per_atom": 5.0, "centre_eV": -2.66, "lower_mark_eV": -5.5, "upper_mark_eV": -0.7}}, "shares_within_0.3_eV_of_the_valence_band_top_percent": {"O 2p": 62, "Pd 4d": 32, "Ca 3d": 2, "the rest": 3}, "shares_within_0.3_eV_of_the_conduction_band_bottom_percent": {"O 2p": 49, "Pd 4d": 41, "Ca 3d": 4, "the rest": 6}, "shares_of_the_highest_filled_state_percent": {"O 2p": 63, "Pd 4d": 33, "Ca 3d": 1, "the rest": 2}, "shares_of_the_lowest_empty_state_percent": {"O 2p": 46, "Pd 4d": 42, "Ca 3d": 6, "the rest": 6}}, "structure": {"cell": {"a": 5.423, "c": 5.312}, "sites": [["Ca", "2c", "1/3", "2/3", 0.25], ["Pd", "2b", 0, 0, 0.25], ["O", "6g", 0.7214, 0, 0]], "relaxed_in": "r²SCAN", "starting_structure": "a calculated one from the Alexandria database"}, "ground_state": {"method": "r²SCAN", "program": "our DFT code", "energy_above_hull_meV_per_atom": 52, "magnetic_order": "none"}, "notes_on_the_results": {"notes": ["The remaining notes are on the crystal's structure and ground state.", "The crystal lies 52 meV per atom above another structure of this formula, one built by analogy with a form of CaRhO₃, in space group P2_1/m."]}, "run_times": {"this_property": ["Our DFT code, r²SCAN single point with density of states, 2 runs (10 atoms, 180 k-points, 1,584-point k-mesh for the density of states): 12 s each on 16 vCPUs (AMD EPYC).", "Of these, the runs added for the analysis of the shells (methods run: r²SCAN) used 3.2 vCPU-minutes.", "Of these, the runs added for the analysis of the band edges (methods run: r²SCAN) used 3.2 vCPU-minutes.", "A calculation may also rest on runs that weren't added for it."]}}